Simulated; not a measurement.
{"formula": "SrLa3Ir", "space_group": "Imma", "property": "optical response and colour of a metal", "method": {"name": "r²SCAN", "program": "dft", "known_error": "In our tests on 21 metals, its reflectance near 633 nm missed the measured one by 4 percentage points in the median, but by 19 to 28 in copper, TiN and AuAl₂, and in an earlier test by 38 in VN."}, "notes": ["The spectrum is that of independent particles, without local fields or spin–orbit coupling. The free electrons' damping isn't calculated, but taken as 0.1 eV. The transitions between bands are smeared by 0.1 eV, and their lifetimes, which would smooth peaks and dips, are left out.", "A reflectance is a flat surface's at normal incidence, and the colour is that of its mirror reflection in daylight. They and ε are means over polarisations. The film is free-standing and has that mean ε, and the sunlight is AM1.5G. The sphere is far smaller than the wavelength, and a value for a range is a mean over photon energy. The dip is the lowest clear local minimum from 390 to 750 nm, and its place is only rough.", "r²SCAN misplaces the f levels of La, so the transitions from or to them are unreliable.", "The lowest plasmon is taken as the first energy at which ε₁ rises through zero with an ε₂ under 2, or under 5 if that zero is sharp. The strongest peak of energy loss can lie far higher. Over 8 eV ε₁ often grazes zero, so the plasmon can be many eV wide, and another zero could have counted. Its energy hasn't been tested against measurement."], "structure": {"cell": {"a": 8.168, "b": 11.636, "c": 8.057}, "sites": [["Sr", "4e", 0, 0.25, 0.4424], ["La", "4e", 0, 0.25, 0.9599], ["La", "8g", 0.25, 0.5177, 0.25], ["Ir", "4a", 0, 0, 0]], "relaxed_in": "r²SCAN", "starting_structure": "a calculated one from the Open Quantum Materials Database"}, "values": {"unscreened_plasma_energy_of_free_electrons_eV": 2.12, "least_unscreened_plasma_energy_over_polarisations_eV": 1.82, "polarisation_of_plasmon_and_onset": "along a", "lowest_plasmon_eV": 9.86, "interband_onset_eV": null, "reflectance_percent": {"450 nm": 46, "550 nm": 54, "633 nm": 54, "650 nm": 53}, "permittivity_at_633_nm": {"ε1": -2.2, "ε2": 17}, "dip_in_reflectance": {"wavelength_nm": 400, "reflectance_percent": 44}, "interband_ε2": {"0.5 eV": 63, "0.75 eV": 41, "1 eV": 36, "1.25 eV": 28, "1.5 eV": 17, "2 eV": 16, "3 eV": 9.6, "5 eV": 4.8}, "plasmonic_quality_−ε1/ε2_at_633_nm": 0.13, "colour_CIELAB": {"L*": 78, "a*": -3, "b*": 6, "C*": 7}, "sunlight_absorbed_by_an_opaque_piece_percent": 44, "daylight_through_a_10_nm_film_percent": 29, "width_of_hyperbolic_range_eV": 0.0, "absorption_of_a_small_sphere_in_water_um2_per_um3": {"400 to 700 nm": 22, "700 to 1350 nm": 6.6}, "mean_interband_ε2_from_800_to_2500_nm": 35}, "ground_state": {"method": "r²SCAN", "program": "dft", "energy_above_hull_meV_per_atom": 69, "magnetic_order": "none"}, "notes_on_the_results": {"notes": ["The free electrons' plasma energy is 2.12 eV (2.5 along a, 1.9 along b and 1.8 along c). The plasmon is given for light polarised along a, where the crystal conducts best. That polarisation's ε₁ first rises through zero at 0.92 eV, but with an ε₂ of 31 that is too damped to count as a plasmon. The lowest zero that is sharp, or has little loss, is the plasmon at 9.86 eV.", "For light polarised along a, the ε₂ of the transitions between bands is already over 1 at 0.3 eV, the lowest energy that is looked at, so no onset is given. A clear window, in which it stays under 1 just above the plasmon, is looked for only where the plasmon lies under 5 eV.", "The absorption of a small sphere of it in water has no strong, clear peak between 0.5 and 5 eV, but rises to 105 μm² per μm³ by 5 eV. The sphere's plasmon needs ε₁ near −3.5 and a small ε₂.", "From 0.3 eV, the lowest energy that is looked at, to 1.02 eV, ε₁ is negative for one polarisation and positive for another, and that is the widest of several such stretches. But to count as hyperbolic it has to be larger in size than ε₂ in both, and no such range is 0.05 eV wide. Within that stretch it comes nearest at 0.38 eV, where ε is −24 + 82i along a, 17 + 83i along b and 12 + 71i along c."]}, "run_times": {"this_property": ["r²SCAN single point with independent-particle optics (10 atoms, 180 k-points, 90-point k-mesh for the optics, 255 bands, k·p interpolation between the k-points): 3.6 min on 4 vCPUs (AMD EPYC)."]}}